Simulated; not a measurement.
{"material": "amorphous Al₁O₀.₃₃N₀.₇₈ on monolayer MoSe₂", "family": "amorphous insulators on monolayer channels", "design": {"channel": "MoSe2", "host": "Al", "guest": null, "share": 0.1, "nitrogen": 0.7}, "what": "one periodic stack of amorphous Al₁O₀.₃₃N₀.₇₈ and monolayer MoSe₂, with two interfaces", "formula": "Al78Mo12H8N62O28Se24", "method": "A stack is periodic, with one perfect trigonal prismatic sheet of 12 formula units between the two faces of a film of the insulator. The film was melted and quenched alone by the learned potential PET-MAD, with every mass set to 25 u, and four hydrogens on each face, which extra anions balance (two H₂O in an oxide). Restraints kept it within 21 Å, the anions apart, and each hydrogen on an anion near its face. That potential, with D3's dispersion, laid the sheet on the film and set the stack's height. Then r²SCAN+rVV10 relaxed its atoms for up to about eight steps at Γ, and r²SCAN at one other k-point lined up the sheet and the film's middle by the potentials at their atoms. The insulator's edges are medians over 6 cells of the glass alone, which PET-MAD quenched and r²SCAN relaxed. They are from PBE0 with 1/ε∞ of exact exchange, in one snapshot of PET-MAD's zero-point and 300 K vibrations. The sheet is cut from the 2H crystal, as r²SCAN+rVV10 relaxes that. Its edges are the free sheet's in HSE06, each moved as spin–orbit coupling moves r²SCAN's. The code is our DFT code, but for the crystal, the spin–orbit shifts and the glass's ε∞, which are VASP's.", "check_against_measurements": {"summary": "This method failed its check, against 20 barriers for holes by photoemission on MoS₂ and WS₂ of one or more layers. A change of insulator was 1.31 eV off (root mean square), where 0.5 was allowed and predicting no change gives 1.28. The values were 1.0 eV off, and the worst, one each of TiO₂ and ZnO, 2.5 eV. Three changes of channel on silica were 0.95 eV off, against 0.57. Six conduction edges by internal photoemission were from 0.4 eV too low to 1.4 eV too high. These figures are from before hydrogen was tethered to the anions in the melt. The channel's gap, which the barrier for electrons subtracts, is unchecked, as are the density, the permittivity and the bonds.", "properties": {}}, "caveats": ["The barriers rest on the dipoles of the film's faces, which the potential and the assumed amount of hydrogen set, and the standard errors leave that out. The potential feels no long-range field, and nothing keeps a film unpolarised. So a stack's barriers are for the film's middle, between faces whose own can differ by 2 eV. An insulator that is grown on a sheet may meet it quite differently, and its screening of the sheet's gap isn't included.", "A stack has a gap if r²SCAN gives it over 0.3 eV at its one k-point. The others are averaged in, and the mean is unsound if they are the majority.", "By our own rule, a cell is partly crystallised if its cations' strongest Bragg peak is over half a perfect crystal's. Glassy ones have 0.15 to 0.4 of it, and some lie between.", "The hybrid's gaps of these glasses can miss those of real films by about 2 eV either way. Silica's is 9.9 eV against a measured 8.9 (Afanas'ev and Stesmans, 2000).", "The quick quench leaves defects in some films, such as molecules of water, or silicon with under four anions."], "this_stack": {"electron_barrier_ev": 1.255, "hole_barrier_ev": 1.313, "r2scan_gap_at_one_k_point_ev": 1.035}, "mean_of_all_stacks": {"electron_barrier_ev": 1.327, "hole_barrier_ev": 1.237, "percent_with_a_gap": 93.75}, "partly_crystallised": false, "strongest_bragg_peak_of_the_cations": 0.252, "closest_pair_across_without_hydrogen": {"atoms": "Se–Al", "angstrom": 2.91}, "hydrogens_on_no_anion": 0, "oxygens_with_two_or_more_hydrogens": 0, "quench_ps": 14.4, "structure_from_learned_potential": {"lattice_angstrom": [[11.46, 0.0, 0.0], [-5.73, 9.924, 0.0], [0.0, 0.0, 26.884]], "sites_fractional": [["Mo", 0.1812, 0.7195, 0.0602], ["Se", 0.8475, 0.3848, 0.9984], ["Se", 0.8491, 0.3862, 0.1219], ["Mo", 0.3474, 0.0514, 0.0607], ["Se", 0.0144, 0.7184, 0.9984], ["Se", 0.0143, 0.7186, 0.1217], ["Mo", 0.1808, 0.2184, 0.0597], ["Se", 0.8485, 0.8859, 0.9984], ["Se", 0.8486, 0.8855, 0.1213], ["Mo", 0.3472, 0.5535, 0.0592], ["Se", 0.0141, 0.2181, 0.9984], ["Se", 0.0152, 0.2191, 0.1216], ["Mo", 0.5148, 0.886, 0.0603], ["Se", 0.1802, 0.5547, 0.9986], ["Se", 0.1813, 0.5525, 0.1214], ["Mo", 0.5146, 0.3886, 0.0598], ["Se", 0.1823, 0.0516, 0.9981], ["Se", 0.1811, 0.0521, 0.1216], ["Mo", 0.682, 0.7188, 0.0599], ["Se", 0.3469, 0.3857, 0.9977], ["Se", 0.347, 0.3878, 0.1204], ["Mo", 0.8476, 0.052, 0.0603], ["Se", 0.5155, 0.7203, 0.9988], ["Se", 0.5143, 0.7178, 0.1213], ["Mo", 0.6829, 0.2193, 0.0608], ["Se", 0.3483, 0.8856, 0.9988], ["Se", 0.348, 0.8855, 0.122], ["Mo", 0.8484, 0.5521, 0.0598], ["Se", 0.5156, 0.2214, 0.0007], ["Se", 0.5147, 0.2216, 0.1213], ["Mo", 0.015, 0.8849, 0.0599], ["Se", 0.682, 0.5531, 0.9978], ["Se", 0.6813, 0.5516, 0.1211], ["Mo", 0.0148, 0.3858, 0.0599], ["Se", 0.6812, 0.0526, 0.9987], ["Se", 0.681, 0.052, 0.1222], ["N", 0.9717, 0.0592, 0.6724], ["O", 0.8772, 0.0103, 0.4705], ["O", 0.8744, 0.0617, 0.3676], ["N", 0.5152, 0.5045, 0.6947], ["N", 0.3779, 0.4927, 0.2803], ["O", 0.8274, 0.7601, 0.7149], ["Al", 0.4487, 0.8029, 0.7071], ["O", 0.4764, 0.8386, 0.5848], ["Al", 0.0902, 0.8698, 0.3088], ["Al", 0.7612, 0.0399, 0.5082], ["Al", 0.4536, 0.4268, 0.329], ["N", 0.1409, 0.9541, 0.6972], ["O", 0.1686, 0.8325, 0.8842], ["Al", 0.9347, 0.6375, 0.5286], ["Al", 0.2185, 0.4912, 0.6035], ["Al", 0.6379, 0.8616, 0.6087], ["Al", 0.2489, 0.7169, 0.3568], ["O", 0.7941, 0.9651, 0.7615], ["Al", 0.3034, 0.4351, 0.6969], ["N", 0.2644, 0.5329, 0.4529], ["N", 0.9026, 0.3501, 0.605], ["Al", 0.6688, 0.6316, 0.855], ["N", 0.103, 0.2729, 0.4323], ["N", 0.151, 0.1035, 0.5737], ["N", 0.9115, 0.8075, 0.316], ["O", 0.3215, 0.3942, 0.3753], ["N", 0.2941, 0.9598, 0.7947], ["O", 0.6315, 0.4467, 0.8669], ["Al", 0.4932, 0.2679, 0.851], ["N", 0.4176, 0.7768, 0.3953], ["Al", 0.2915, 0.2669, 0.7973], ["N", 0.152, 0.471, 0.8796], ["Al", 0.9516, 0.329, 0.6682], ["Al", 0.514, 0.3615, 0.4681], ["Al", 0.5068, 0.108, 0.4817], ["O", 0.3562, 0.4529, 0.5842], ["O", 0.482, 0.3562, 0.781], ["Al", 0.8127, 0.0358, 0.7034], ["Al", 0.942, 0.4192, 0.3578], ["N", 0.3604, 0.0535, 0.5243], ["Al", 0.987, 0.2455, 0.2765], ["O", 0.5553, 0.6192, 0.4194], ["N", 0.2867, 0.762, 0.5145], ["Al", 0.1483, 0.1263, 0.6964], ["N", 0.7913, 0.1758, 0.6844], ["Al", 0.5132, 0.8226, 0.3299], ["Al", 0.1691, 0.5787, 0.4979], ["N", 0.3448, 0.7374, 0.2981], ["O", 0.1382, 0.236, 0.2983], ["O", 0.0839, 0.7914, 0.5494], ["O", 0.1338, 0.3893, 0.6622], ["O", 0.1989, 0.0157, 0.2782], ["Al", 0.2461, 0.5514, 0.2891], ["N", 0.1343, 0.8057, 0.3662], ["Al", 0.3039, 0.2739, 0.5995], ["Al", 0.9765, 0.4036, 0.8549], ["Al", 0.2909, 0.7837, 0.5875], ["Al", 0.1777, 0.6066, 0.6789], ["N", 0.6275, 0.8407, 0.6788], ["Al", 0.2209, 0.1533, 0.3176], ["N", 0.6254, 0.2914, 0.4964], ["Al", 0.7766, 0.1501, 0.3522], ["Al", 0.6331, 0.1369, 0.8513], ["O", 0.5066, 0.7544, 0.7631], ["O", 0.8346, 0.7161, 0.8742], ["N", 0.879, 0.2884, 0.3107], ["O", 0.6067, 0.0079, 0.3541], ["N", 0.2531, 0.758, 0.7176], ["N", 0.6273, 0.6899, 0.5986], ["Al", 0.9934, 0.7397, 0.8595], ["N", 0.9732, 0.5136, 0.4991], ["Al", 0.2112, 0.3712, 0.4883], ["Al", 0.1603, 0.6518, 0.8789], ["Al", 0.9685, 0.3742, 0.5419], ["N", 0.2299, 0.1091, 0.3805], ["Al", 0.1428, 0.9597, 0.7678], ["N", 0.7929, 0.4855, 0.778], ["O", 0.5992, 0.1278, 0.6094], ["N", 0.2936, 0.2726, 0.6696], ["N", 0.6416, 0.5541, 0.3301], ["N", 0.486, 0.114, 0.8892], ["Al", 0.7949, 0.7084, 0.5857], ["N", 0.9415, 0.8558, 0.6125], ["Al", 0.5125, 0.9551, 0.4119], ["Al", 0.4758, 0.8314, 0.5169], ["Al", 0.5354, 0.6476, 0.6594], ["N", 0.818, 0.5535, 0.5834], ["N", 0.5799, 0.2039, 0.8003], ["Al", 0.6915, 0.4538, 0.3672], ["Al", 0.9475, 0.5246, 0.6216], ["Al", 0.4864, 0.3442, 0.6666], ["O", 0.5507, 0.9659, 0.8233], ["N", 0.4801, 0.2891, 0.5981], ["O", 0.1622, 0.1289, 0.7635], ["O", 0.7077, 0.6722, 0.2239], ["N", 0.3548, 0.6132, 0.6691], ["Al", 0.4284, 0.184, 0.3729], ["N", 0.4759, 0.9949, 0.7083], ["Al", 0.7701, 0.1753, 0.5896], ["O", 0.13, 0.4061, 0.2457], ["Al", 0.1237, 0.9229, 0.5969], ["N", 0.2794, 0.6939, 0.8245], ["Al", 0.928, 0.1545, 0.4245], ["Al", 0.2335, 0.1105, 0.5103], ["Al", 0.8353, 0.6692, 0.7672], ["Al", 0.6783, 0.7004, 0.3743], ["N", 0.8349, 0.2542, 0.4123], ["N", 0.8219, 0.7486, 0.4202], ["N", 0.6692, 0.8046, 0.3228], ["Al", 0.9351, 0.4724, 0.7527], ["Al", 0.2211, 0.8785, 0.5064], ["N", 0.8893, 0.0614, 0.2628], ["Al", 0.2181, 0.9605, 0.4084], ["N", 0.0309, 0.424, 0.7897], ["N", 0.8689, 0.525, 0.374], ["Al", 0.3613, 0.1554, 0.2469], ["Al", 0.5017, 0.5165, 0.7625], ["Al", 0.1949, 0.4376, 0.3948], ["N", 0.547, 0.7071, 0.8731], ["Al", 0.9312, 0.7057, 0.3758], ["N", 0.7855, 0.012, 0.579], ["Al", 0.9566, 0.0288, 0.6024], ["N", 0.5394, 0.3463, 0.4013], ["Al", 0.7332, 0.6963, 0.2862], ["Al", 0.9322, 0.8818, 0.4661], ["Al", 0.9571, 0.8829, 0.6797], ["Al", 0.4701, 0.7856, 0.8236], ["N", 0.5831, 0.9898, 0.4804], ["N", 0.0228, 0.7766, 0.7903], ["Al", 0.4357, 0.6628, 0.4399], ["N", 0.4131, 0.0435, 0.4171], ["Al", 0.2999, 0.0171, 0.8618], ["Al", 0.8475, 0.9505, 0.3164], ["Al", 0.2441, 0.2478, 0.416], ["N", 0.1459, 0.4269, 0.54], ["Al", 0.6725, 0.6647, 0.4738], ["N", 0.309, 0.1864, 0.8529], ["N", 0.3082, 0.4369, 0.7728], ["Al", 0.2056, 0.774, 0.7819], ["Al", 0.7967, 0.3185, 0.47], ["N", 0.982, 0.5045, 0.6888], ["O", 0.5922, 0.2873, 0.6956], ["N", 0.1237, 0.946, 0.4685], ["O", 0.4397, 0.0766, 0.2207], ["N", 0.5344, 0.7134, 0.5017], ["Al", 0.6378, 0.4017, 0.5544], ["N", 0.1385, 0.5221, 0.3511], ["N", 0.591, 0.506, 0.5127], ["Al", 0.2464, 0.3417, 0.2472], ["Al", 0.7905, 0.4592, 0.8504], ["N", 0.8264, 0.2186, 0.5188], ["Al", 0.6184, 0.1445, 0.6778], ["O", 0.2969, 0.2436, 0.2155], ["Al", 0.2086, 0.4999, 0.8084], ["Al", 0.4361, 0.1023, 0.5883], ["Al", 0.2874, 0.9196, 0.6861], ["N", 0.1531, 0.6201, 0.6108], ["Al", 0.6246, 0.3417, 0.759], ["N", 0.9711, 0.5662, 0.8709], ["N", 0.6654, 0.6508, 0.788], ["Al", 0.6873, 0.7985, 0.7467], ["O", 0.7945, 0.2962, 0.8644], ["N", 0.2919, 0.9371, 0.6167], ["N", 0.4117, 0.2475, 0.3083], ["N", 0.3183, 0.2808, 0.4806], ["Al", 0.4724, 0.0327, 0.7755], ["Al", 0.5065, 0.5807, 0.5499], ["O", 0.8421, 0.7467, 0.5159], ["H", 0.832, 0.023, 0.2318], ["H", 0.4523, 0.5616, 0.2579], ["H", 0.7585, 0.7425, 0.2003], ["H", 0.422, 0.9922, 0.235], ["H", 0.1809, 0.4324, 0.9077], ["H", 0.4851, 0.113, 0.927], ["H", 0.4671, 0.6411, 0.8945], ["H", 0.6024, 0.7814, 0.8984]]}, "structure_after_r2scan": {"lattice_angstrom": [[11.46, 0.0, 0.0], [-5.73, 9.924, 0.0], [0.0, 0.0, 26.884]], "sites_fractional": [["Mo", 0.1528, 0.7606, 0.0552], ["Se", 0.8173, 0.4249, 0.993], ["Se", 0.8215, 0.4273, 0.1171], ["Mo", 0.3194, 0.0936, 0.0565], ["Se", 0.9859, 0.7602, 0.9934], ["Se", 0.9858, 0.7589, 0.1172], ["Mo", 0.1526, 0.2591, 0.0555], ["Se", 0.8196, 0.9262, 0.9938], ["Se", 0.8195, 0.9255, 0.1177], ["Mo", 0.3195, 0.5938, 0.0548], ["Se", 0.9853, 0.2577, 0.9934], ["Se", 0.9866, 0.2616, 0.1171], ["Mo", 0.4868, 0.9277, 0.0566], ["Se", 0.1554, 0.598, 0.9922], ["Se", 0.1524, 0.593, 0.1164], ["Mo", 0.486, 0.4277, 0.0557], ["Se", 0.1537, 0.0926, 0.9937], ["Se", 0.1516, 0.0924, 0.1179], ["Mo", 0.6529, 0.7592, 0.0556], ["Se", 0.3197, 0.4261, 0.9936], ["Se", 0.3188, 0.4274, 0.1173], ["Mo", 0.8199, 0.0927, 0.056], ["Se", 0.4872, 0.7626, 0.9944], ["Se", 0.4857, 0.7586, 0.1177], ["Mo", 0.6535, 0.2601, 0.056], ["Se", 0.3205, 0.9279, 0.9948], ["Se", 0.3179, 0.9253, 0.1181], ["Mo", 0.8193, 0.5924, 0.0549], ["Se", 0.486, 0.2618, 0.9952], ["Se", 0.4872, 0.2618, 0.1178], ["Mo", 0.9865, 0.9265, 0.0555], ["Se", 0.6526, 0.5932, 0.9933], ["Se", 0.653, 0.5919, 0.1169], ["Mo", 0.9865, 0.4272, 0.054], ["Se", 0.6543, 0.0932, 0.9945], ["Se", 0.6542, 0.0942, 0.1183], ["N", 0.9787, 0.0479, 0.675], ["O", 0.8831, 0.0006, 0.4713], ["O", 0.8823, 0.0553, 0.3686], ["N", 0.5153, 0.4917, 0.6948], ["N", 0.3847, 0.4867, 0.2799], ["O", 0.8332, 0.7528, 0.7179], ["Al", 0.4574, 0.8033, 0.7109], ["O", 0.4794, 0.8271, 0.5855], ["Al", 0.1017, 0.8667, 0.3089], ["Al", 0.7667, 0.0287, 0.5089], ["Al", 0.4609, 0.4214, 0.328], ["N", 0.146, 0.9408, 0.6988], ["O", 0.172, 0.8367, 0.8867], ["Al", 0.9395, 0.6282, 0.5296], ["Al", 0.224, 0.4793, 0.6061], ["Al", 0.6401, 0.8503, 0.6111], ["Al", 0.2572, 0.7096, 0.3571], ["O", 0.7964, 0.9527, 0.7637], ["Al", 0.2999, 0.4158, 0.6965], ["N", 0.2706, 0.5235, 0.454], ["N", 0.9018, 0.3386, 0.6062], ["Al", 0.6635, 0.6159, 0.8545], ["N", 0.1113, 0.2643, 0.4328], ["N", 0.1563, 0.0926, 0.5744], ["N", 0.9228, 0.8054, 0.3168], ["O", 0.3287, 0.386, 0.3752], ["N", 0.3006, 0.9511, 0.7966], ["O", 0.6286, 0.4368, 0.8686], ["Al", 0.4957, 0.2605, 0.8521], ["N", 0.4258, 0.7689, 0.3957], ["Al", 0.2935, 0.2568, 0.7983], ["N", 0.1497, 0.4484, 0.8797], ["Al", 0.9566, 0.3223, 0.6691], ["Al", 0.5219, 0.3515, 0.4683], ["Al", 0.5125, 0.0981, 0.4827], ["O", 0.3616, 0.4392, 0.5832], ["O", 0.4836, 0.3455, 0.7821], ["Al", 0.8414, 0.0487, 0.7114], ["Al", 0.9499, 0.413, 0.3579], ["N", 0.3663, 0.0422, 0.5256], ["Al", 0.9936, 0.2388, 0.2766], ["O", 0.5626, 0.6119, 0.4196], ["N", 0.2915, 0.7514, 0.5154], ["Al", 0.1564, 0.1133, 0.6973], ["N", 0.8023, 0.1756, 0.6926], ["Al", 0.5212, 0.8158, 0.3302], ["Al", 0.1739, 0.5679, 0.4989], ["N", 0.3529, 0.7302, 0.2983], ["O", 0.1452, 0.2258, 0.2966], ["O", 0.0898, 0.7826, 0.5503], ["O", 0.1287, 0.3605, 0.6607], ["O", 0.2107, 0.0104, 0.2767], ["Al", 0.2532, 0.5449, 0.2892], ["N", 0.1438, 0.7992, 0.366], ["Al", 0.3103, 0.2624, 0.5998], ["Al", 0.9751, 0.3909, 0.8552], ["Al", 0.293, 0.7724, 0.5882], ["Al", 0.1831, 0.6018, 0.6796], ["N", 0.6159, 0.8165, 0.6801], ["Al", 0.231, 0.1469, 0.3166], ["N", 0.6325, 0.2811, 0.4977], ["Al", 0.7853, 0.1438, 0.3526], ["Al", 0.637, 0.1329, 0.8545], ["O", 0.5087, 0.7496, 0.7661], ["O", 0.8345, 0.683, 0.8683], ["N", 0.8854, 0.282, 0.3108], ["O", 0.6144, 0.0016, 0.3543], ["N", 0.2643, 0.7503, 0.7196], ["N", 0.6297, 0.6787, 0.5995], ["Al", 0.0068, 0.7317, 0.8605], ["N", 0.9765, 0.5025, 0.5], ["Al", 0.2177, 0.3614, 0.4894], ["Al", 0.1653, 0.6276, 0.8846], ["Al", 0.9738, 0.3651, 0.5436], ["N", 0.2388, 0.1013, 0.3797], ["Al", 0.1488, 0.948, 0.7693], ["N", 0.7976, 0.4796, 0.7808], ["O", 0.6072, 0.1169, 0.6124], ["N", 0.3, 0.2581, 0.6699], ["N", 0.6497, 0.5482, 0.3297], ["N", 0.4895, 0.1108, 0.8915], ["Al", 0.798, 0.6985, 0.5869], ["N", 0.9459, 0.8461, 0.614], ["Al", 0.52, 0.9477, 0.4123], ["Al", 0.4808, 0.8212, 0.5177], ["Al", 0.5277, 0.6309, 0.6589], ["N", 0.8224, 0.5444, 0.5843], ["N", 0.5834, 0.1959, 0.8026], ["Al", 0.7002, 0.448, 0.367], ["Al", 0.9523, 0.5158, 0.6224], ["Al", 0.4923, 0.3331, 0.6675], ["O", 0.5557, 0.9593, 0.8276], ["N", 0.4868, 0.2777, 0.5991], ["O", 0.1671, 0.1167, 0.7643], ["O", 0.7307, 0.6816, 0.2233], ["N", 0.3433, 0.5854, 0.6661], ["Al", 0.4377, 0.1773, 0.3725], ["N", 0.4835, 0.9894, 0.7108], ["Al", 0.7739, 0.1655, 0.588], ["O", 0.136, 0.3994, 0.2461], ["Al", 0.1286, 0.9132, 0.5974], ["N", 0.283, 0.6822, 0.829], ["Al", 0.9353, 0.1476, 0.4255], ["Al", 0.2403, 0.1005, 0.5107], ["Al", 0.839, 0.6628, 0.7713], ["Al", 0.6848, 0.6931, 0.3744], ["N", 0.844, 0.2478, 0.413], ["N", 0.8282, 0.7389, 0.4206], ["N", 0.6775, 0.7984, 0.323], ["Al", 0.9377, 0.4649, 0.7538], ["Al", 0.2262, 0.868, 0.5069], ["N", 0.8916, 0.0548, 0.263], ["Al", 0.2267, 0.9529, 0.4087], ["N", 0.0327, 0.415, 0.7902], ["N", 0.8778, 0.52, 0.373], ["Al", 0.3738, 0.1569, 0.2451], ["Al", 0.502, 0.5041, 0.7622], ["Al", 0.2021, 0.4294, 0.3954], ["N", 0.551, 0.6961, 0.8754], ["Al", 0.9398, 0.7006, 0.3754], ["N", 0.7893, 0.0019, 0.5809], ["Al", 0.9605, 0.0187, 0.6045], ["N", 0.5503, 0.3379, 0.4017], ["Al", 0.7443, 0.6929, 0.2866], ["Al", 0.9381, 0.8717, 0.4668], ["Al", 0.962, 0.8712, 0.6815], ["Al", 0.4743, 0.7782, 0.8271], ["N", 0.5888, 0.9799, 0.4812], ["N", 0.0313, 0.7664, 0.7913], ["Al", 0.4418, 0.6536, 0.4404], ["N", 0.421, 0.0367, 0.4178], ["Al", 0.3019, 0.0097, 0.864], ["Al", 0.8559, 0.945, 0.3171], ["Al", 0.2516, 0.2389, 0.4158], ["N", 0.1511, 0.4176, 0.5413], ["Al", 0.6787, 0.6554, 0.4739], ["N", 0.3113, 0.1785, 0.8542], ["N", 0.3081, 0.4238, 0.7726], ["Al", 0.2132, 0.7641, 0.785], ["Al", 0.8048, 0.3108, 0.4709], ["N", 0.9892, 0.4978, 0.6899], ["O", 0.5995, 0.2801, 0.6979], ["N", 0.1305, 0.9366, 0.4687], ["O", 0.4604, 0.0924, 0.2149], ["N", 0.5394, 0.7033, 0.5022], ["Al", 0.6445, 0.3925, 0.5553], ["N", 0.1473, 0.5148, 0.3515], ["N", 0.5983, 0.4967, 0.5128], ["Al", 0.2528, 0.3361, 0.2461], ["Al", 0.7987, 0.4673, 0.8548], ["N", 0.834, 0.2085, 0.5194], ["Al", 0.6289, 0.1387, 0.6811], ["O", 0.3076, 0.2435, 0.2133], ["Al", 0.2093, 0.4862, 0.8092], ["Al", 0.4433, 0.0914, 0.5899], ["Al", 0.2945, 0.9115, 0.6879], ["N", 0.1534, 0.6088, 0.6114], ["Al", 0.6301, 0.3347, 0.7616], ["N", 0.9822, 0.5585, 0.8735], ["N", 0.6634, 0.6405, 0.7877], ["Al", 0.6862, 0.7882, 0.7454], ["O", 0.7964, 0.2918, 0.8673], ["N", 0.2974, 0.927, 0.6182], ["N", 0.421, 0.243, 0.3078], ["N", 0.3256, 0.2705, 0.4806], ["Al", 0.4787, 0.0255, 0.7784], ["Al", 0.5121, 0.5699, 0.5499], ["O", 0.8474, 0.7382, 0.5167], ["H", 0.8105, 0.0224, 0.2401], ["H", 0.4596, 0.5569, 0.258], ["H", 0.7751, 0.7646, 0.205], ["H", 0.4654, 0.0178, 0.229], ["H", 0.1784, 0.4028, 0.9054], ["H", 0.4889, 0.1145, 0.9291], ["H", 0.4723, 0.631, 0.8974], ["H", 0.6092, 0.7704, 0.9003]]}, "definitions": "The barrier for holes is the channel's valence edge less the insulator's, and that for electrons is the insulator's conduction edge less the channel's. By our own rule, the glass's valence edge passes over one filled level for every 20 anions, which in oxides usually puts it 0.2 to 0.7 eV under the highest, and with nitrogen can put it further. Its conduction edge passes over up to as many empty levels that are spread over fewer than ten atoms.", "run_times": ["r²SCAN and HSE06 on the channel in our DFT code, 2 runs (3 to 12 atoms): 10 to 58 s each on 16 vCPUs (AMD EPYC).", "melt, quench and vibrations of the glass with PET-MAD, 6 runs (135 atoms): 2,981 to 3,969 s each on 4 vCPUs (AMD EPYC).", "r²SCAN relaxation of the glass in our DFT code, 6 runs (135 atoms): 101 to 313 s each on 16 vCPUs (AMD EPYC, Intel Xeon).", "levels of the glass in our DFT code, once with HSE06 and twice with dielectric-dependent PBE0, 6 runs (135 atoms): 125 to 267 s each on 16 vCPUs (AMD EPYC).", "melt and quench of the film with PET-MAD, 16 runs (176 atoms): 951 to 3,625 s each on 4 vCPUs (AMD EPYC, Intel Xeon).", "relaxation of the sheet on the film with PET-MAD and D3, 16 runs (212 atoms): 435 to 797 s each on 4 vCPUs (AMD EPYC).", "r²SCAN+rVV10 relaxation of the stack in our DFT code, 16 runs (212 atoms): 73 to 247 s each on 16 vCPUs (AMD EPYC, Intel Xeon)."]}